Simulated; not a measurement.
{"formula": "V5Ru6Si", "space_group": "P2/m", "property": "relaxed structure and formation energy", "method": {"name": "r²SCAN", "program": "dft", "known_error": "On magnetic metals in our tests, it missed measured formation enthalpies by 0.08 eV per atom and volumes by 2% on average. Its competing phases and elements may have used any of our builds. Put on one zero, their energies agreed within 0.13 meV per atom in nine of ten, but about one magnetic run in fifty ended in another state."}, "notes": ["A learned potential took the relaxation's first steps, and DFT finished it. No distortion of lower symmetry was looked for, except any that an order of spins or orbitals brings, so the crystal may be unstable against one.", "The hull is built from a list of measured and predicted phases of these elements, in the same method. Most of those were relaxed by a learned potential and then loosely by DFT, which in a few left the potential's cell as it was.", "In our tests the cohesive energies of 22 transition metals missed by 0.4 eV per atom on average, and a compound carries its elements' errors in proportion.", "The states at the Fermi level are averaged over about 0.1 eV.", "A label such as V1 counts that element's sites, in the structure's order.", "The formation energy is relative to bcc V, hcp Ru and diamond Si.", "r²SCAN can give a metal moments that are too large, or that the real one lacks, and can choose the wrong order."], "caution": "Some of these results are doubtful; see the notes after them.", "structure": {"cell": {"a": 4.248, "b": 5.827, "c": 6.643, "beta": 105.24}, "sites": [["V", "1a", 0, 0, 0], ["V", "2m", 0.3578, 0, 0.6521], ["V", "2n", 0.3595, 0.5, 0.6553], ["Ru", "2j", 0.5, 0.2515, 0], ["Ru", "4o", 0.1285, 0.2515, 0.3168], ["Si", "1b", 0, 0.5, 0]], "relaxed_in": "r²SCAN", "before_relaxation": {"source": "a calculated one from the Alexandria database", "space_group": "Cmmm", "cell": {"a": 4.217, "b": 12.882, "c": 5.943}, "sites": [["V", "2a", 0, 0, 0], ["V", "4i", 0, 0.3299, 0], ["V", "4j", 0, 0.3262, 0.5], ["Ru", "4l", 0, 0.5, 0.2572], ["Ru", "8n", 0, 0.159, 0.2529], ["Si", "2d", 0, 0, 0.5]]}}, "values": {"formation_energy_eV_per_atom": -0.436, "energy_above_hull_meV_per_atom": 1, "cohesive_energy_eV_per_atom": 5.92, "band_gap_eV": 0.0, "states_at_fermi_level_per_eV_per_atom": 0.63, "unenhanced_sommerfeld_coefficient_mJ_per_K2_per_mol_of_atoms": 1.48, "density_g_per_cm3": 9.31, "volume_Å3_per_atom": 13.22, "magnetic_order": "antiferromagnetic", "kind_of_order_is_decided_in_this_method": true, "net_moment_μB_per_formula_unit": 0.0, "dimensions_of_bonding": 3, "is_polar": false, "nearest_neighbours_Å": {"Ru–Si": 2.49, "V–Ru": 2.5}, "neighbours": {"V1": "8 Ru (4 at 2.50 and 4 at 2.58 Å), 2 Si at 2.91 Å and 4 V at 3.08 Å", "V2": "8 Ru (4 at 2.59, 2 at 2.63 and 2 at 2.67 Å) and 6 V at 2.61 to 3.18 Å", "V3": "8 Ru (4 at 2.58 and 4 at 2.64 Å), 4 V (1 at 2.64, 2 at 2.91 and 1 at 3.21 Å) and 2 Si at 3.06 and 3.07 Å", "Ru1": "2 Si at 2.57 Å, 6 V (2 at 2.58, 2 at 2.64 and 2 at 2.67 Å) and 6 Ru (1 at 2.90, 3 at 2.93 and 2 at 2.94 Å)", "Ru2": "1 Si at 2.49 Å, 7 V at 2.50 to 2.64 Å and 5 Ru at 2.90 to 2.94 Å", "Si": "8 Ru (4 at 2.49 and 4 at 2.57 Å) and 2 V at 2.91 Å"}, "lowest_mixture_of_other_formulas": [{"formula": "V3Ru4Si", "space_group": "R-3m", "share_of_atoms": 0.667, "formation_energy_eV_per_atom": -0.49, "structure_is_from": "Alexandria"}, {"formula": "V5Ru3", "space_group": "Cmmm", "share_of_atoms": 0.167, "formation_energy_eV_per_atom": -0.367, "structure_is_from": "Alexandria"}, {"formula": "V3Ru5", "space_group": "Pbam", "share_of_atoms": 0.167, "formation_energy_eV_per_atom": -0.29, "structure_is_by_analogy": true}], "energy_above_that_mixture_meV_per_atom": 1}, "notes_on_the_results": {"notes": ["The crystal's relaxation began in space group Cmmm with 12 atoms in the primitive cell, and didn't keep that symmetry.", "Another structure of this formula, one from Alexandria in space group Cmmm, lies 2 meV per atom above the crystal, which counts as a tie, and has nearly the same volume.", "Against the structure on which the magnetic orders were first compared, the lowest one's relaxation strains the crystal by up to 4.0% and shifts atoms by up to 0.14 Å."]}, "run_times": {"relaxation_and_ground_state": ["The learned potential PET-OMat, first guess at the structure, which DFT may not use (12 atoms): 11 s on 4 vCPUs (Intel Xeon).", "r²SCAN single point, 10 runs: from 10 s (12 atoms, 72 k-points, spin-polarised) to 3.2 min (24 atoms, 210 k-points, spin-polarised, light settings) on 4 vCPUs, summing to 11 min.", "r²SCAN single point, 5 runs (spin-polarised): from 22 s (24 atoms, 210 k-points, light settings) to 2.3 min (48 atoms, 144 k-points) on 16 vCPUs (AMD EPYC), summing to 4.6 min.", "r²SCAN relaxation (12 atoms, 270 k-points, spin-polarised, 6 steps): 40 s on 4 vCPUs (AMD EPYC 9R45).", "r²SCAN relaxation, 2 runs (24 atoms, 144 k-points, spin-polarised, 9 steps): 7 s each on one H100 GPU.", "r²SCAN relaxation, 2 runs (48 atoms, 72 k-points, spin-polarised, 11 steps): 3.6 to 4.0 min each on 16 vCPUs (AMD EPYC).", "r²SCAN single point, 9 runs (spin-polarised, light settings): from 35 s (24 atoms, 160 k-points) to 3.2 min (24 atoms, 210 k-points) on 16 vCPUs, summing to 15 min.", "r²SCAN single point, 11 runs (spin-polarised, light settings): from 64 s (12 atoms, 320 k-points) to 20 min (24 atoms, 160 k-points) on 4 vCPUs, summing to 66 min.", "r²SCAN single point (24 atoms, 192 k-points, spin-polarised, light settings): 36 s on one H100 GPU.", "r²SCAN single point, with its SCF unconverged (24 atoms, 210 k-points, spin-polarised, light settings): 10 min on 4 vCPUs (AMD EPYC).", "r²SCAN single point with band energies (24 atoms, 288 k-points, bands at 213 k-points, spin-polarised): 6 s on one H100 GPU.", "Together these used 13 vCPU-hours and 56 s of an H100."]}}